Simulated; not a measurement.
{"formula": "ScZr5Rh6", "space_group": "Cmmm", "property": "Bader charges", "method": {"name": "r²SCAN, with Bader's analysis of the density", "program": "our DFT code", "known_error": "In our tests on over 100 crystals, our DFT code's and VASP's mean charges of an element differed by 0.01 e in the median, and by about 0.3 e at most, in perchlorates, where our DFT code's match a calculation with all the electrons."}, "notes": ["A Bader charge is not an oxidation state: in a salt it's usually smaller, and in an alloy it also counts how the atoms share the space.", "Our own script averages the atoms' charges, and gives any maximum of the density on a bond between two like atoms of a non-metal or metalloid to those atoms.", "Electrons between the atoms, as in an electride, count as an atom's unless the density has a maximum there."], "values": {"mean_charges_e": {"Sc": 1.57, "Zr": 1.58, "Rh": -1.58}, "mean_basin_volumes_Å3": {"Sc": 10.3, "Zr": 13.5, "Rh": 22.0}}, "structure": {"cell": {"a": 4.674, "b": 14.031, "c": 6.405}, "sites": [["Sc", "2a", 0, 0, 0], ["Zr", "2d", 0, 0, 0.5], ["Zr", "4i", 0, 0.3349, 0], ["Zr", "4j", 0, 0.3335, 0.5], ["Rh", "4l", 0, 0.5, 0.2507], ["Rh", "8n", 0, 0.167, 0.25]], "relaxed_in": "r²SCAN", "starting_structure": "a calculated one from the Alexandria database"}, "ground_state": {"method": "r²SCAN", "program": "our DFT code", "energy_above_hull_meV_per_atom": 62, "magnetic_order": "none"}, "run_times": {"this_property": ["Our DFT code, r²SCAN single point with Bader charges (12 atoms, 432 k-points): 12 s on 16 vCPUs (AMD EPYC)."]}}